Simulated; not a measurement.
{"formula": "Sc3Pt4Zn", "space_group": "P4/mmm", "property": "electric field gradients and quadrupole couplings", "method": {"name": "r²SCAN", "program": "dft", "known_error": "These runs use's own PAW data, which differ from the ground state's."}, "notes": ["The gradients are for atoms at rest. Vzz is the tensor's principal value of largest size. A coupling is the size of eQVzz/h, for the isotope's tabulated quadrupole moment Q (Stone, IAEA, INDC(NDS)-0833, 2021). A site's number counts its element's sites in the structure's order.", "Spin–orbit coupling is left out, which can move the gradients at and beside Pt. In our tests it moved some heavy elements' by next to nothing, and Bi's in Bi₂Se₃ by over half."], "caution": "Some of these results are doubtful; see the notes after them.", "structure": {"cell": {"a": 3.367, "c": 11.837}, "sites": [["Sc", "1a", 0, 0, 0], ["Sc", "2g", 0, 0, 0.2624], ["Pt", "2h", 0.5, 0.5, 0.1286], ["Pt", "2h", 0.5, 0.5, 0.3842], ["Zn", "1b", 0, 0, 0.5]], "relaxed_in": "r²SCAN", "starting_structure": "a calculated one from the Alexandria database"}, "values": {"sites": {"Sc1": {"Vzz_1e21_V_per_m2": 1.89, "asymmetry": 0.0, "isotope": "45Sc", "quadrupole_coupling_size_MHz": 10.0, "highest_NQR_line_MHz": 2.15}, "Sc2": {"Vzz_1e21_V_per_m2": 1.6, "asymmetry": 0.0, "isotope": "45Sc", "quadrupole_coupling_size_MHz": 8.5, "highest_NQR_line_MHz": 1.82}, "Pt1": {"Vzz_1e21_V_per_m2": -9.56, "asymmetry": 0.0, "Vzz_axis": "along c (towards a neighbouring Pt)"}, "Pt2": {"Vzz_1e21_V_per_m2": -14.6, "asymmetry": 0.0, "Vzz_axis": "along c (towards a neighbouring Pt)"}, "Zn": {"Vzz_1e21_V_per_m2": 1.13, "asymmetry": 0.0, "isotope": "67Zn", "quadrupole_coupling_size_MHz": 3.32, "highest_NQR_line_MHz": 0.996}}}, "ground_state": {"method": "r²SCAN", "program": "dft", "energy_above_hull_meV_per_atom": 27, "magnetic_order": "none"}, "notes_on_the_results": {"notes": ["By Löwdin's projections in the DFT code, Pt1's d orbitals hold 9.02 electrons, and dxy + dx²−y² − (dxz + dyz)/2 − dz² is +0.08, with z along the axis of Vzz; Pt2's d orbitals hold 9.13 electrons, and dxy + dx²−y² − (dxz + dyz)/2 − dz² is +0.10, with z along the axis of Vzz. These counts move charge from anions to cations, so they compare only between sites with like neighbours, and to about 0.03 electron. A positive imbalance makes Vzz more positive, but uneven p orbitals, which aren't counted, often outweigh it.", "The gradient at Pt1 and Pt2 is what is left of large parts that cancel.", "At Sc1, Sc2 and Zn, a coarser mesh of k-points may change the gradient by up to a quarter, or by 0.04 × 10²¹ V/m² where it is small.", "We haven't compared a gradient at Pt1 and Pt2 with measurement, so the known error doesn't cover it."]}, "run_times": {"this_property": ["r²SCAN single point with electric field gradients (8 atoms, 2,890 k-points): 99 s on 4 vCPUs (Intel Xeon).", "r²SCAN single point with electric field gradients on a coarser k-mesh as a check (8 atoms, 1,452 k-points): 64 s on 4 vCPUs (Intel Xeon).", "r²SCAN single point (8 atoms, 726 k-points): 26 s on 4 vCPUs (AMD EPYC).", "Together these used 13 vCPU-minutes."]}}